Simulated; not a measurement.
{"formula": "Sc5Ru4Cd", "space_group": "P4/mmm", "property": "electric field gradients and quadrupole couplings", "method": {"name": "r²SCAN", "program": "dft", "known_error": "In our tests on 74 crystals, 83 quadrupole couplings of various elements lay typically 10% from the measured ones, and within 25% four times in five, though small ones can be far off."}, "notes": ["The gradients are for atoms at rest. Vzz is the tensor's principal value of largest size. A coupling is the size of eQVzz/h, for the isotope's tabulated quadrupole moment Q (Stone, IAEA, INDC(NDS)-0833, 2021). A site's number counts its element's sites in the structure's order."], "caution": "Some of these results are doubtful; see the notes after them.", "values": {"sites": {"Sc1": {"Vzz_1e21_V_per_m2": 0.06, "asymmetry": 0.0, "Vzz_axis": "along c", "isotope": "45Sc", "quadrupole_coupling_size_MHz": 0.346, "highest_NQR_line_MHz": 0.074}, "Sc2": {"Vzz_1e21_V_per_m2": -0.02}, "Sc3": {"Vzz_1e21_V_per_m2": 1.56, "asymmetry": 0.0, "Vzz_axis": "along c", "isotope": "45Sc", "quadrupole_coupling_size_MHz": 8.27, "highest_NQR_line_MHz": 1.77}, "Ru1": {"Vzz_1e21_V_per_m2": -0.34, "asymmetry": 0.0, "isotope": "101Ru", "quadrupole_coupling_size_MHz": 3.8, "highest_NQR_line_MHz": 1.14}, "Ru2": {"Vzz_1e21_V_per_m2": 3.52, "asymmetry": 0.0, "isotope": "101Ru", "quadrupole_coupling_size_MHz": 39.2, "highest_NQR_line_MHz": 11.7}, "Cd": {"Vzz_1e21_V_per_m2": -4.1, "asymmetry": 0.0}}}, "structure": {"cell": {"a": 3.224, "c": 16.777}, "sites": [["Sc", "1a", 0, 0, 0], ["Sc", "2g", 0, 0, 0.1878], ["Sc", "2g", 0, 0, 0.373], ["Ru", "2h", 0.5, 0.5, 0.0956], ["Ru", "2h", 0.5, 0.5, 0.2873], ["Cd", "1d", 0.5, 0.5, 0.5]], "relaxed_in": "r²SCAN", "starting_structure": "a calculated one from the Open Quantum Materials Database"}, "ground_state": {"method": "r²SCAN", "program": "dft", "energy_above_hull_meV_per_atom": 0, "magnetic_order": "none"}, "notes_on_the_results": {"notes": ["At Sc1, a coarser mesh of k-points changes the gradient by 24%.", "At Ru1, Ru2 and Cd, a coarser mesh of k-points may change the gradient by up to a quarter, or by 0.04 × 10²¹ V/m² where it is small.", "At Sc2 the asymmetry comes out as 0.00, with Vzz along c, and 45Sc's coupling and highest NQR line as 0.083 and 0.018 MHz. Only Vzz is given as a value, and it shows only that the gradient is near zero, since in a metal so small a one may be mostly the k-mesh's noise."]}, "run_times": {"this_property": ["r²SCAN single point with electric field gradients, 2 runs (10 atoms): 13 s (1,176 k-points) and 23 s (2,352 k-points) on 16 vCPUs (Intel Xeon)."]}}